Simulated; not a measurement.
{"formula": "HfZr3Mn8", "space_group": "R3m", "property": "orbital make-up of the electronic states", "method": {"name": "r²SCAN, with Löwdin's projections of the states", "program": "our DFT code", "known_error": "In our tests on 61 crystals, our DFT code and VASP agreed within 0.05 eV on a centre and 1 point on a share nine times in ten, but another choice of orbitals often changes a share by 10 to 60% of itself, and typically moves a centre by 0.1 eV, or by 0.3 for an early metal's d and 0.7 for a metal's p."}, "notes": ["Our DFT code projects the states on free atoms' orbitals, made orthogonal by Löwdin's method, and our own script averages over energy, so counts and shares are approximate.", "A shell's centre is the mean energy of the middle 80% of its filled states, over all its element's atoms, and its marks are the means around their 10% and 90% points. Its count includes its share of the bonds, so a formally empty shell has one too.", "Energies are from the Fermi level, and states are counted down to −12 eV, or −17 for Hf 5d and Zr 4d. A shell may have gaps between its marks, so its centre is a mean and needn't be a level. Weight in a distant band can pull a mark far out, and the centre too.", "Densities of states are of both spins, and are converged to about 5%, except beside narrow peaks and in dips. Those at the Fermi level are averaged over about 0.1 eV, so beside a steep edge they take in its tail.", "The rest of the states lies in shells that aren't named, such as most elements' outer s, or in no orbital, as between the atoms. Most metals' empty p shells aren't projected on, so their neighbours' counts and shares take in part of that weight.", "These states are calculated without spin–orbit coupling, which would split Hf 5d.", "The remaining notes are on the crystal's structure and ground state.", "r²SCAN can give a metal moments that are too large, or that the real one lacks, and can choose the wrong order.", "r²SCAN's large moments on Mn made several metals' volumes over 5% too large in our tests."], "caution": "The crystal's structure or ground state is in some doubt; see the notes after the results.", "values": {"filled_shells": {"Hf 5d": {"electrons_per_atom": 3.2, "centre_eV": -1.84, "lower_mark_eV": -4.1, "upper_mark_eV": -0.3}, "Zr 4d": {"electrons_per_atom": 3.3, "centre_eV": -1.73, "lower_mark_eV": -4.0, "upper_mark_eV": -0.3}, "Mn 3d": {"electrons_per_atom": 5.7, "centre_eV": -2.76, "lower_mark_eV": -4.0, "upper_mark_eV": -0.9}}, "states_at_the_fermi_level_per_eV_per_atom": 0.71, "mean_states_per_eV_per_atom_in_ranges_from_the_fermi_level": {"−1.5 to 0 eV": 1.01, "−0.3 to 0 eV": 0.84, "0 to 0.3 eV": 0.7, "0 to 1.5 eV": 1.11}, "shares_at_the_fermi_level_percent": {"Mn 3d": 45, "Zr 4d": 27, "Hf 5d": 9, "the rest": 19}, "states_at_the_fermi_level_per_eV_per_atom_of_its_element": {"Hf 5d": 0.76, "Zr 4d": 0.77, "Mn 3d": 0.48}}, "structure": {"cell": {"a": 5.174, "c": 25.456}, "sites": [["Hf", "3a", 0, 0, 0], ["Zr", "3a", 0, 0, 0.1234], ["Zr", "3a", 0, 0, 0.4996], ["Zr", "3a", 0, 0, 0.624], ["Mn", "3a", 0, 0, 0.3123], ["Mn", "3a", 0, 0, 0.8109], ["Mn", "9b", 0.1663, 0.8337, 0.8954], ["Mn", "9b", 0.1667, 0.8333, 0.3944]], "relaxed_in": "r²SCAN", "starting_structure": "a calculated one from the Alexandria database"}, "ground_state": {"method": "r²SCAN", "program": "our DFT code", "energy_above_hull_meV_per_atom": 35, "magnetic_order": "ferrimagnetic", "kind_of_order_is_decided_in_this_method": false}, "notes_on_the_results": {"notes": ["Within 1.5 eV of the Fermi level the density of states, per eV and atom and averaged over about 0.1 eV, is highest (1.38) at +0.65 eV. Within 1.5 eV of the Fermi level it is lowest (0.68) at +0.15 eV.", "The remaining notes are on the crystal's structure and ground state.", "The magnetic order is undecided, since the lowest states are too close to rank with confidence.", "In its magnetic order, a distortion strains the crystal by up to 1.7% and shifts atoms by up to 0.10 Å, which is averaged out in the structure that is given."]}, "run_times": {"this_property": ["Our DFT code, r²SCAN single point with density of states (12 atoms, 320 k-points, 1,800-point k-mesh for the density of states, spin-polarised): 4.0 min on 16 vCPUs (AMD EPYC)."]}}